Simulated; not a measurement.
{"formula": "BiIrTe", "space_group": "P2_13", "property": "dielectric response", "method": {"name": "r²SCAN perturbation theory, at 0 K", "program": "dft", "known_error": "In our tests of r²SCAN on salts of Pb or Bi, without spin–orbit coupling, the static permittivity was typically 17% from the measured one and up to 68% (12 crystals), and the electronic permittivity was typically 26% too low where it was over 10 (6 crystals)."}, "notes": ["The indices and the reflectance, at normal incidence, hold well below the gap and above the vibrations, and the polarisability is by Clausius and Mossotti's relation.", "Tensors have x along a and y in the plane of a and b, and a Born tensor is that of the atom at its site's listed position, with a row for each direction of the field.", "The listed frequencies are harmonic, at Γ and transverse, with each degenerate set given once. Stability away from Γ wasn't calculated.", "The static permittivity is for a cell that keeps its shape, so it leaves out any part from a piezoelectric strain.", "The remaining notes are on the crystal's structure and ground state.", "With spin–orbit coupling a gap in r²SCAN is usually too narrow, so it needn't be nearer the real one than the gap without."], "caution": "Some of these results are doubtful; see the notes after them.", "structure": {"cell": {"a": 6.568}, "sites": [["Bi", "4a", 0.3688, 0.3688, 0.3688], ["Ir", "4a", 0.0067, 0.0067, 0.0067], ["Te", "4a", 0.6254, 0.6254, 0.6254]], "relaxed_in": "r²SCAN", "starting_structure": "a calculated one from the Alexandria database"}, "values": {"static_permittivity": 30.8, "electronic_permittivity": 23.4, "ionic_permittivity": 7.41, "refractive_index": 4.83, "principal_refractive_indices": [4.833, 4.833, 4.833], "birefringence": 0.0, "reflectance_below_the_gap": 0.432, "electronic_polarisability_Å3_per_formula_unit": 14.9, "static_permittivity_tensor": [[30.8, 0, 0], [0, 30.8, 0], [0, 0, 30.8]], "electronic_permittivity_tensor": [[23.4, 0, 0], [0, 23.4, 0], [0, 0, 23.4]], "born_charges_e": [{"site": "Bi", "mean": 3.72, "tensor": [[3.72, 0.13, 0.27], [0.27, 3.72, 0.13], [0.13, 0.27, 3.72]]}, {"site": "Ir", "mean": -4.96, "tensor": [[-4.96, -1.27, -0.39], [-0.39, -4.96, -1.27], [-1.27, -0.39, -4.96]]}, {"site": "Te", "mean": 1.24, "tensor": [[1.24, 0.34, -0.03], [-0.03, 1.24, 0.34], [0.34, -0.03, 1.24]]}], "infrared_active_frequencies_cm-1": [78, 114, 131, 137, 151, 167, 181, 182], "permittivity_that_each_adds": [1.34, 0.4, 2.42, 0.55, 0.44, 0.0, 0.03, 2.23], "other_optical_frequencies_cm-1": [79, 93, 125, 129, 158, 176], "highest_polar_longitudinal_frequency_cm-1": 192}, "ground_state": {"method": "r²SCAN", "program": "dft", "energy_above_hull_meV_per_atom": 0, "magnetic_order": "none"}, "notes_on_the_results": {"notes": ["The k-mesh may be coarse for the vibrations. It wasn't refined further, since a small error in their forces would change the static permittivity by under 4%.", "The least direct gap is only 1.00 eV in r²SCAN, whose gaps are usually too narrow, and spin–orbit coupling is left out, so the electronic permittivity and the figures that follow from it may be far off.", "Of the 7.41 that the ions add to the mean permittivity, 2.42 comes from the vibration at 131 cm⁻¹ (kinetic energy 65% Ir, 22% Bi and 12% Te), 2.23 from that at 182 cm⁻¹ (51% Te and 44% Ir) and 1.34 from that at 78 cm⁻¹ (50% Bi, 27% Ir and 22% Te). The polar vibrations' mean frequency, weighted by what each adds and taken over inverse squares, is 121 cm⁻¹.", "The lowest optical vibration's kinetic energy is 50% Bi, 27% Ir and 22% Te, and the highest one's 51% Te and 44% Ir.", "The remaining notes are on the crystal's structure and ground state.", "Without spin–orbit coupling, a narrow gap in r²SCAN of a compound of Sb, Te, Hg or Tl can be too wide as well as too narrow."]}, "run_times": {"this_property": ["r²SCAN DFPT Γ-point phonons, permittivity and Born charges with their ground state (12 atoms, 5×5×5 k-mesh, further k-points of its own for the field's response): 58 s on 16 vCPUs (AMD EPYC)."]}}